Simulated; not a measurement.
{"formula": "Bi3SbTe6", "space_group": "R-3m", "property": "point defect", "of": {"defect": "I on Te's site", "site": ["Te", "3a", 0, 0, 0]}, "method": {"name": "HSE06 supercell at one k-point, with the atoms relaxed from where r²SCAN+rVV10 left them after a search in PBEsol, and corrected for its size, with r²SCAN+rVV10's changes of energy in a larger supercell of 120 atoms", "program": "VASP 6.6.1, with our DFT code for the band gap and the permittivities, our DFT code for the step to the valence-band top and the gap's change on relaxing, and pydefect 0.10.1 for the correction", "known_error": "Twenty donors' levels were 0.13 eV from measured ones on average, but the eight deeper than 0.1 eV were 0.3 off and the worst 1.2; those tests had no larger supercell and no relaxation in the hybrid. Any check of this hybrid's levels against measurement, here or in the notes, used r²SCAN's step from the supercell's highest filled level to the valence-band top. None was repeated with the hybrid's own step, which is used here. That step is calculated in our DFT code, and is taken to be the same in VASP."}, "notes": ["Only the nearest neighbours are listed, so longer bonds may be left out. An element's sites are numbered in the order in which the structure lists them.", "A shallow level's depth isn't the hybrid's own, since the model takes its mass and permittivity from the study in r²SCAN.", "The remaining notes are on the crystal's structure and ground state.", "The ground state's band edges weren't searched for again with spin–orbit coupling, so its gap with that may be too wide. The ground state's two gaps alone don't show whether spin–orbit coupling has inverted the bands.", "Without spin–orbit coupling, the gap in r²SCAN+rVV10 of a compound of Pb, Bi or Po can be far wider than the real one, as it is in PbTe and Bi₂Te₃.", "With spin–orbit coupling a gap in r²SCAN+rVV10 is usually too narrow, unless the bands are inverted, so it needn't be nearer the real one than the gap without."], "caution": "Some of these results are doubtful; see the notes after them.", "structure": {"cell": {"a": 8.737, "c": 31.327}, "sites": [["Bi", "18h", 0.1659, 0.8341, 0.7316], ["Sb", "6c", 0, 0, 0.3972], ["Te", "3a", 0, 0, 0], ["Te", "6c", 0, 0, 0.2126], ["Te", "9e", 0.5, 0, 0], ["Te", "18h", 0.162, 0.838, 0.5481]], "relaxed_in": "r²SCAN+rVV10", "starting_structure": "an ordered model of a disordered alloy, made by putting other elements into a structure from the Materials Project or the Crystallography Open Database and relaxing it with the learned potential PET-OMat"}, "values": {"host_band_gap_eV": 0.74, "stable_charges": [1, 0], "further_charges_may_be_stable": true, "transition_levels": [{"charges": "+1/0", "above_valence_band_eV": 0.74, "below_conduction_band_eV": 0.0, "kind": "shallow donor"}]}, "ground_state": {"method": "r²SCAN+rVV10", "program": "our DFT code", "energy_above_hull_meV_per_atom": 0, "magnetic_order": "none"}, "notes_on_the_results": {"notes": ["Charges from +3 to −1 were calculated, in a supercell of 60 atoms whose images lie 11.6 Å apart. There, at one mean-value k-point, away from Γ, VASP relaxed 54 defect structures with PBEsol, and then, with r²SCAN+rVV10, the best at each charge that the defect held. A relaxation stops, often at its first step in the second functional, once it is predicted to gain under 4 meV more in the first or 8 meV in the second, and that gain is counted. One that runs out of steps may have up to 50 meV left. The size correction (after Kumagai and Oba) uses a static permittivity of 25 to 124 by axis. Each of three sites of Te had its own search through the charges. The numbers here are for the site Te1, on which the defect costs least in r²SCAN+rVV10, to within 0.05 eV, at a charge of +1. Of the four sites that Te has, only three were calculated.", "VASP then relaxed the perfect cell and two of the defect's structures in HSE06, on the same lattice but without dispersion forces. The perfect cell's atoms moved by up to 0.05 Å, which gained 0.07 eV, and the defect's structures were given the same moves beforehand. The valence-band top is the perfect cell's highest level, moved by HSE06's own step from its k-point to the true top. The gap of 0.74 eV is HSE06's by our DFT code on r²SCAN's structure, plus the 0.03 eV by which relaxing widened it in the crystal's own cell. These values leave out spin–orbit coupling, which narrows the ground state's gap by 0.41 eV. The step from the perfect cell's highest filled level to the valence-band top is 0.36 eV, by two HSE06 runs in our DFT code: the relaxed perfect supercell at its one k-point, and the crystal's own cell on a k-mesh, with its atoms given that part of the supercell's moves which keeps the crystal's symmetry. Having only one k-point shifts that level, usually downwards through the exact exchange, and counting the step from it cancels that error.", "With r²SCAN+rVV10, VASP also relaxed the states that are stable or nearly so in a larger supercell, of 120 atoms whose images lie 16.9 Å apart, and corrected them likewise. That changed their energies by 0.00 eV at +1. HSE06 wasn't run in that cell, and its energies at those charges are given the same changes.", "As the Fermi level rises through the gap, the defect's charge goes from +1 to 0. (+1/0) is shallow: no deeper state of its electron was found, and a hydrogen-like model with a calculated band mass of 0.19 free-electron masses binds it by under 0.01 eV. No negative state was found to be stable in the gap.", "At a charge of +1, it has 6 Bi at 3.38 Å, where Te had 6 Bi at 3.24 Å.", "In HSE06 some of the charge is in a band at a charge of 0, so that state is left out.", "The defect's own relaxation in HSE06 gained 0.00 eV at +1.", "At a charge of −1 each of the search's usual starting structures that settled in PBEsol, on this site and two others, left the extra electrons in its conduction band, which lies too low, or just below it, in an orbital that reaches far from the defect. In the perfect supercell, the best of nine other k-points puts the lowest empty level 0.14 eV higher than the usual one does. So twelve distorted starting structures were relaxed again at that k-point, whose total energies can't be set against the usual one's. None on this site gave a settled structure with those electrons localised below the usual k-point's conduction band. A DX centre isn't ruled out.", "The levels on the other sites are only for information, and are from r²SCAN+rVV10's energies in the first supercell, counted from HSE06's valence-band top. On Te2 it costs 0.02 eV more in mid-gap, and has (+1/0) shallow, under 0.01 eV from the conduction-band bottom by a hydrogen-like model. On Te3 it costs as much in mid-gap, and has (+1/0) shallow, under 0.01 eV from the conduction-band bottom by a hydrogen-like model.", "These further numbers aren't settled. A state at a charge of 0 isn't counted, since some of the charge is in a band. If it is counted, then by HSE06's own states, at +1 and 0, (+1/0) lies 0.37 eV inside the conduction band. The energy of so spread an electron depends on the cell. At its one k-point, the perfect crystal's lowest empty level lies 0.46 eV above the conduction-band bottom, and the electron gains up to 0.06 eV by exchange with itself."]}, "run_times": {"this_property": ["Our DFT code, r²SCAN single point (20 atoms, 16 k-points): 9 s on 4 vCPUs (AMD EPYC).", "Our DFT code, r²SCAN single point (20 atoms, 108 k-points): 12 s on 16 vCPUs (AMD EPYC).", "Our DFT code, r²SCAN single point with band energies, 2 runs (20 atoms, 36 k-points): 12 s (bands at 14 k-points) and 15 s (bands at 39 k-points) on 16 vCPUs (AMD EPYC).", "Our DFT code, r²SCAN single point with band energies (20 atoms, 36 k-points, bands at 4 k-points): 22 s on 4 vCPUs (AMD EPYC).", "Our DFT code, HSE06 single point with band energies (20 atoms, 25 k-points, bands at 5 k-points): 4.0 min on 32 vCPUs (AMD EPYC).", "Our DFT code, r²SCAN DFPT Γ-point phonons, permittivity and Born charges with their ground state (20 atoms, 108 k-points, 108-point k-mesh for the density and further k-points of its own for the field's response): 15 min on 16 vCPUs (Intel Xeon).", "pydefect, finite-size charge corrections, 53 runs: 2 to 4 s each on 4 vCPUs, summing to 2.7 min.", "Our DFT code, HSE06 single point of the perfect supercell for the step to the valence-band top (60 atoms, 1 k-point): 21 s on 16 vCPUs (Intel Xeon).", "Our DFT code, HSE06 single point with band edges, on the relaxed atoms, for the step to the valence-band top (20 atoms, 48 k-points): 36 s on 16 vCPUs (Intel Xeon).", "Our DFT code, HSE06 single point with band edges for the step to the valence-band top (20 atoms, 48 k-points): 1.8 min on 16 vCPUs (Intel Xeon).", "Its runs, timed or not, include those on the perfect crystal, and the semilocal search for the defect's structures."]}}